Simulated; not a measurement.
{"formula": "CuScO2", "space_group": "P6_3/mmc", "property": "elastic stiffness", "method": {"name": "r²SCAN, from the stresses under strains of about 1% with the atoms relaxed, at 0 K", "program": "dft", "known_error": "In our tests of r²SCAN on semiconductors and insulators without moments, the bulk modulus was typically 6% from the measured one (167 crystals), and the shear modulus 4%, mostly too high (57)."}, "notes": ["The constants are the independent ones, in Voigt's notation, with x along a and y in the plane of a and b.", "The first three moduli are a polycrystal's, as Hill's means of Reuss's and Voigt's bounds, and they give the sound speeds and the Debye temperature. The hydrostatic bulk modulus is a single crystal's, in the limit of zero pressure. The minimum conductivity is Cahill's estimate of what vibrations alone would carry in the same solid fully disordered, at high temperature, and isn't the crystal's.", "An elastically stable crystal can still have unstable vibrations.", "The remaining notes are on the crystal's structure and ground state.", "r²SCAN binds monovalent Cu in oxides too weakly against divalent Cu and the metal, by about 0.1 eV for each Cu atom in our test against measurement. So it makes Cu₂O unstable against CuO and Cu, though the real one is stable.", "r²SCAN puts Cu's and Ag's filled d levels too high, so such a compound's gap is typically 0.8 to 1.5 eV too narrow, and can close."], "caution": "Some of these results are doubtful; see the notes after them.", "values": {"bulk_modulus_GPa": 150, "shear_modulus_GPa": 49.2, "young_modulus_GPa": 133, "poisson_ratio": 0.35, "elastically_stable": true, "elastic_constants_GPa": {"C11": 224, "C12": 72.4, "C13": 106, "C33": 394, "C44": 20.8}, "density_g_per_cm3": 4.59, "hydrostatic_bulk_modulus_GPa": 143, "bulk_modulus_bounds_GPa": [143, 157], "shear_modulus_bounds_GPa": [37.7, 60.8], "universal_anisotropy_index": 3.2, "bulk_over_shear_modulus": 3.04, "young_moduli_along_x_y_z_GPa": [186, 186, 318], "linear_compressibilities_along_x_y_z_per_TPa": [3.05, 3.05, 0.9], "longitudinal_sound_speed_km_per_s": 6.85, "transverse_sound_speed_km_per_s": 3.28, "mean_sound_speed_km_per_s": 3.68, "debye_temperature_K": 470, "minimum_lattice_thermal_conductivity_W_per_m_K": 1.4}, "structure": {"cell": {"a": 3.216, "c": 11.351}, "sites": [["Cu", "2c", "1/3", "2/3", 0.25], ["Sc", "2a", 0, 0, 0], ["O", "4f", "1/3", "2/3", 0.0895]], "relaxed_in": "r²SCAN", "starting_structure": "a measured one from the Crystallography Open Database"}, "ground_state": {"method": "r²SCAN", "program": "dft", "energy_above_hull_meV_per_atom": 12, "magnetic_order": "none"}, "notes_on_the_results": {"notes": ["The crystal is so anisotropic that its polycrystal's shear modulus, and what follows from that, is only a rough guide."]}, "run_times": {"this_property": ["r²SCAN relaxation in a fixed cell for the elastic constants, 3 runs (8 atoms, 243 k-points): from 5 s (1 step) to 25 s (3 steps) on 4 vCPUs (AMD EPYC), summing to 54 s.", "r²SCAN relaxation in a fixed cell for the elastic constants, 2 runs (8 atoms, 243 k-points): 7 s (3 steps) and 8 s (4 steps) on 16 vCPUs (AMD EPYC).", "Together these used 7.6 vCPU-minutes."]}}